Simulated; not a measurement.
{"formula": "YCrSeO6", "space_group": "P-31c", "property": "infrared spectrum", "method": {"name": "r²SCAN+U (U = 1 eV on Cr), from the harmonic vibrations at Γ and the Born charges, with those charges from Berry phases, and with the electronic permittivity in HSE06", "program": "dft", "known_error": "In our tests of r²SCAN on 200 measured infrared and Raman lines of 41 crystals, half of the frequencies were within 1.6% and nine in ten within 7%, soft ones worst, but no intensity was compared with a measurement; none of those tests was on a magnet."}, "notes": ["In our tests HSE06's electronic permittivity was 5% below the measured one in MnO, and 7 to 25% below PBEsol+U's in four oxides.", "By symmetry, the optical modes are 3A1g + 8Eg, seen in Raman spectra alone; 5A2u + 9Eu, seen in infrared spectra alone; and 4A1u + 5A2g, seen in neither.", "Only a few kinds of bond are examined in naming a mode's motion, so it may also stretch others.", "The magnetic order has less symmetry than the atoms, and the modes are averaged over its domains, so any splitting that it causes is left out.", "The lines are at their harmonic, transverse frequencies. Stability away from Γ wasn't calculated. Intensities are areas, averaged over directions and for a mole of the formula as it's written. A relative one has the largest as 100, and is null where symmetry forbids the line. Brackets give the direction of the field that is absorbed. Only the main shares of the kinetic energy are given.", "The remaining notes are on the crystal's structure and ground state.", "In our tests on oxides, the gap in r²SCAN with a U missed measured ones by 0.5 eV on average, and was about as often too wide as too narrow.", "r²SCAN+U can choose the wrong magnetic order, or give one to a crystal that really has none."], "structure": {"cell": {"a": 4.969, "c": 9.638}, "sites": [["Y", "2b", 0, 0, 0], ["Cr", "2c", "1/3", "2/3", 0.25], ["Se", "2d", "2/3", "1/3", 0.25], ["O", "12i", 0.0249, 0.3788, 0.6437]], "relaxed_in": "r²SCAN+U (U = 1 eV on Cr)", "starting_structure": "a calculated one from the Open Quantum Materials Database"}, "values": {"infrared_active_lines": 14, "strongest_line_cm-1": 489, "its_intensity_km_per_mol": 2949, "total_intensity_km_per_mol": 7028, "highest_polar_longitudinal_frequency_cm-1": 759, "lines": [{"frequency_cm-1": 114, "symmetry": "Eg", "relative_intensity": null, "raman_active": true, "kinetic_energy": "O 41%, Se 35%, Cr 24%"}, {"frequency_cm-1": 139, "symmetry": "Eu (⊥ c)", "relative_intensity": 0, "raman_active": false, "kinetic_energy": "Y 98%"}, {"frequency_cm-1": 162, "symmetry": "A2g", "relative_intensity": null, "raman_active": false, "kinetic_energy": "O 44%, Se 36%, Cr 19%"}, {"frequency_cm-1": 171, "symmetry": "Eu (⊥ c)", "relative_intensity": 17, "raman_active": false, "kinetic_energy": "Y 70%, O 17%"}, {"frequency_cm-1": 172, "symmetry": "A2u (∥ c)", "relative_intensity": 10, "raman_active": false, "kinetic_energy": "Y 51%, O 45%"}, {"frequency_cm-1": 235, "symmetry": "A2u (∥ c)", "relative_intensity": 4, "raman_active": false, "kinetic_energy": "Cr 57%, Se 20%, O 18%"}, {"frequency_cm-1": 238, "symmetry": "A2g", "relative_intensity": null, "raman_active": false, "kinetic_energy": "Cr 63%, Se 21%, O 16%"}, {"frequency_cm-1": 243, "symmetry": "Eu (⊥ c)", "relative_intensity": 0, "raman_active": false, "kinetic_energy": "O 96%"}, {"frequency_cm-1": 245, "symmetry": "A1u", "relative_intensity": null, "raman_active": false, "kinetic_energy": "Y 96%"}, {"frequency_cm-1": 275, "symmetry": "Eg", "relative_intensity": null, "raman_active": true, "kinetic_energy": "O 97%"}, {"frequency_cm-1": 326, "symmetry": "A2u (∥ c)", "relative_intensity": 4, "raman_active": false, "kinetic_energy": "O 53%, Se 30%, Y 16%"}, {"frequency_cm-1": 332, "symmetry": "A2g", "relative_intensity": null, "raman_active": false, "kinetic_energy": "O 74%, Se 26%"}, {"frequency_cm-1": 373, "symmetry": "Eu (⊥ c)", "relative_intensity": 22, "raman_active": false, "kinetic_energy": "O 76%, Cr 20%"}, {"frequency_cm-1": 380, "symmetry": "A1u", "relative_intensity": null, "raman_active": false, "kinetic_energy": "O 100%"}, {"frequency_cm-1": 385, "symmetry": "Eg", "relative_intensity": null, "raman_active": true, "kinetic_energy": "O 76%, Cr 20%"}, {"frequency_cm-1": 403, "symmetry": "A1g", "relative_intensity": null, "raman_active": true, "kinetic_energy": "O 100%"}, {"frequency_cm-1": 423, "symmetry": "Eu (⊥ c)", "relative_intensity": 6, "raman_active": false, "kinetic_energy": "Se 53%, Cr 39%"}, {"frequency_cm-1": 426, "symmetry": "Eg", "relative_intensity": null, "raman_active": true, "kinetic_energy": "Se 49%, Cr 43%"}, {"frequency_cm-1": 489, "symmetry": "Eu (⊥ c)", "relative_intensity": 100, "raman_active": false, "kinetic_energy": "O 79%"}, {"frequency_cm-1": 507, "symmetry": "Eg", "relative_intensity": null, "raman_active": true, "kinetic_energy": "O 85%"}, {"frequency_cm-1": 521, "symmetry": "Eu (⊥ c)", "relative_intensity": 17, "raman_active": false, "kinetic_energy": "O 96%", "motion": "stretches Se–O"}, {"frequency_cm-1": 535, "symmetry": "Eg", "relative_intensity": null, "raman_active": true, "kinetic_energy": "O 98%"}, {"frequency_cm-1": 562, "symmetry": "Eu (⊥ c)", "relative_intensity": 7, "raman_active": false, "kinetic_energy": "O 99%"}, {"frequency_cm-1": 570, "symmetry": "A2u (∥ c)", "relative_intensity": 24, "raman_active": false, "kinetic_energy": "O 88%", "motion": "stretches Se–O"}, {"frequency_cm-1": 577, "symmetry": "A2g", "relative_intensity": null, "raman_active": false, "kinetic_energy": "O 94%"}, {"frequency_cm-1": 581, "symmetry": "Eg", "relative_intensity": null, "raman_active": true, "kinetic_energy": "O 97%", "motion": "stretches Se–O"}, {"frequency_cm-1": 595, "symmetry": "A2u (∥ c)", "relative_intensity": 25, "raman_active": false, "kinetic_energy": "O 66%, Cr 22%"}, {"frequency_cm-1": 603, "symmetry": "A1g", "relative_intensity": null, "raman_active": true, "kinetic_energy": "O 100%"}, {"frequency_cm-1": 609, "symmetry": "A1u", "relative_intensity": null, "raman_active": false, "kinetic_energy": "O 100%"}, {"frequency_cm-1": 668, "symmetry": "Eu (⊥ c)", "relative_intensity": 0, "raman_active": false, "kinetic_energy": "O 98%", "motion": "stretches Se–O"}, {"frequency_cm-1": 681, "symmetry": "Eg", "relative_intensity": null, "raman_active": true, "kinetic_energy": "O 98%", "motion": "stretches Se–O"}, {"frequency_cm-1": 722, "symmetry": "A1u", "relative_intensity": null, "raman_active": false, "kinetic_energy": "O 97%", "motion": "stretches Se–O"}, {"frequency_cm-1": 723, "symmetry": "A1g", "relative_intensity": null, "raman_active": true, "kinetic_energy": "O 100%", "motion": "stretches Se–O"}, {"frequency_cm-1": 748, "symmetry": "A2g", "relative_intensity": null, "raman_active": false, "kinetic_energy": "O 72%, Se 17%", "motion": "stretches Se–O"}]}, "ground_state": {"method": "r²SCAN+U", "program": "dft", "energy_above_hull_meV_per_atom": 39, "magnetic_order": "antiferromagnetic"}, "notes_on_the_results": {"notes": ["The Born charges, as means over directions and each element's atoms, are 4.36 for Y, 2.84 for Cr, 4.95 for Se and −2.02 for O. A line's dipole needn't follow from the mean Born charges, since their principal values run from 1.85 to 3.33 for Cr and from −2.61 to −1.10 for O."]}, "run_times": {"this_property": ["r²SCAN+U finite-difference Γ-point phonons with their ground state (36 atoms, 54 k-points, spin-polarised): 28 min on 16 vCPUs (AMD EPYC).", "r²SCAN+U single point with Berry-phase polarisation, 28 runs (36 atoms, 72 k-points, spin-polarised): 32 to 80 s each on 16 vCPUs (AMD EPYC), summing to 28 min.", "HSE06 single point (36 atoms, 12 k-points, spin-polarised): 79 s on 16 vCPUs (AMD EPYC).", "HSE06 DFPT permittivity and Born charges with their ground state (36 atoms, 12 k-points, further k-points of its own for the field's response, spin-polarised): 12 min on 32 vCPUs (AMD EPYC).", "Together these used 22 vCPU-hours."]}}